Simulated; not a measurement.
{"step": "Ni(tmeda)Cl2* + AlCl3* → Ni(tmeda)Cl* + AlCl4*", "abbreviations": {"tmeda": "tetramethylethylenediamine, C6H16N2"}, "face": "Ni₂Al₃(10-11)", "about": "Part of a network of reactions for the thermal atomic layer deposition of Ni2Al3 on itself. The slab was cut from the crystal at rev-vdW-DF2's lattice (a = 4.023, c = 4.895 Å), and is 8.5 Å thick, with its lowest 56% of atoms held and Al outermost. In rev-vdW-DF2 it had the lowest surface energy of 27 endings of 9 low-index faces that aren't polar, each in its smallest cell, at chemical potentials midway between those of the film's equilibria with its two neighbouring solids. In rev-vdW-DF2's tests of this slab with Cl, CO and an adatom, a finer k-mesh than the energies' moved an energy of adsorption by up to 0.01 eV (0.9%), a wider cell (where the site was the same) by 0.01 eV (0.9%), and more held layers by 0.04 eV (2.9%), where the percentages are of those energies' mean size.", "method": "Plane-wave PAW DFT in our DFT code. rev-vdW-DF2 made the structures and vibrations, from starts that learned potentials proposed, and r²SCAN+rVV10, optB88-vdW and RPBE are single points on those structures. optB88-vdW is close kin to rev-vdW-DF2, so their agreement shows little, and RPBE has no dispersion, so it binds large fragments too weakly. A star marks what is adsorbed. Each fragment is alone in its cell on a clean face, where a film that grows is crowded and rough. Energies are electronic, with no zero-point energy unless they say so. The slab is Al96Ni48, with its lowest 80 atoms held, in a cell of 1.93 nm² by 27.5 Å, with a dipole correction. Its k-mesh is 2×2 shifted for structures and 3×3 for energies, which are extrapolated from a Gaussian smearing of 0.2 eV. Each energy had a search for lower electronic states. rev-vdW-DF2's also tested for a magnet, and the other methods have spin only where it found one. Wavenumbers are with the slab held still, so by the reduced mass the stretch of a bond to one of its atoms is too low, by up to about half where that atom is much the lighter. Reactants and products are each at their lowest found, and apart, from runs that aren't among those timed here. For a metal complex that any cycle doses, a whole silane, H2, O2, O3 and N2O, that is only among the forms in which it lands from the gas. Atoms count as bonded within 1.22 times the sum of their covalent radii plus 0.1 Å, and hollows of different stacking aren't told apart.", "search": "The learned potential PET-MAD began 36 scans and 80 guesses with the bonds half made, and refined the lowest. DFT tried 1 of the lowest paths, and a lower one may exist. Moves between sites and conformers are taken to be faster than the step. One calculator jumped between all these structures, which is the likely cause of any warning on its trajectory's energy.", "known_errors": ["Against 15 barriers of small molecules on Ru, Rh, Ir and NiAl, derived from measurements (three are those of functionals that match molecular beams, one of them RPBE), the mean absolute error was 0.41 eV (46% of the mean size) in rev-vdW-DF2, 0.50 (55%) in r²SCAN+rVV10, 0.35 (39%) in optB88-vdW and 0.16 (18%) in RPBE. On average rev-vdW-DF2 put the 7 from the gas 0.56 eV (77%) too low, the 5 splittings on the surface 0.29 eV (31%) too low and the 3 recombinations 0.28 eV (22%) too high. In rev-vdW-DF2, 29 differences between them of over 0.2 eV (0.87 on average) were 58% off, and 86% had the right sign. So rev-vdW-DF2 missed our pass mark (0.2 eV and 25%, with differences under 50% off and 85% right in sign). RPBE met it. Trends between faces are barely tested. No measured case had a halogen, a precursor or a large ligand, or was on Mo or a silicide.", "In all 26 whole reactions that were checked against tabulated enthalpies (of metal halides, carbonyls and RuO₄), all four methods put the way from the gaseous precursor to the film too far uphill, by a mean 1.6 to 1.9 eV a molecule (47% to 57% of the mean size). Their spread doesn't show this error, and how it's shared among the steps is unknown.", "A random 162 steps were searched again on PET-MAD alone, about three times as hard and from another seed. In rev-vdW-DF2 its top was over 0.1 eV lower (about 14% of a typical barrier) in 24, and that much higher in 11. Only 10 of the lower ones were converged saddles that lead to the products, and those were at most 0.5 eV lower.", "As a test of the program alone, VASP made r²SCAN+rVV10 single points on the same structures for 1099 steps of smaller fragments without spin. Its barriers differed from our DFT code's by a mean 0.004 eV (0.6% of their mean size), and by at most 0.03."], "outcome": "On the lowest proposed path DFT couldn't converge this step's saddle, so the barrier is only an estimate, which may be too high or too low. The top is no stationary point: DFT relaxed it with its reacting coordinates held where PET-MAD's path was highest, and with springs on any other bond within the adsorbate that was about to part. ", "reaction_energy_eV": {"rev-vdW-DF2": 0.16, "r²SCAN+rVV10": 0.15, "optB88-vdW": 0.22, "RPBE": 0.11, "range": "0.11 eV, 69% of their mean size (0.07 eV without RPBE)", "signs": "agree"}, "in_rev-vdW-DF2": {"apart": {"Ni(tmeda)Cl2*": "Ni to 4 Al; N to 1 Al; Cl to 1 Al (×2)", "AlCl3*": "Al to 1 Al; Cl to 1 Al (×2)", "AlCl4*": "Al to 3 Al; Cl to 1 Al (×3)", "Ni(tmeda)Cl*": "Ni to 4 Al; N to 1 Al; Cl to 1 Al"}, "at_the_top": {"bonds_to_the_slab_Å": {"Ni1–Al(s)": [2.37, 2.44, 2.5, 2.59], "Ni1–Ni(s)": [2.71], "N17–Al(s)": [2.32], "Cl26–Al(s)": [2.31], "Cl27–Al(s)": [2.32], "Al28–Ni(s)": [2.48], "Al28–Al(s)": [2.79, 2.83, 2.89, 2.96], "Cl29–Al(s)": [2.38], "Cl30–Al(s)": [2.48]}, "own_bonds_Å": {"Ni1–N6": 2.12, "C2–N6": 1.49, "N6–C7": 1.48, "N6–C11": 1.49, "C11–C14": 1.53, "C14–N17": 1.49, "N17–C18": 1.48, "N17–C22": 1.48, "Ni1–Cl26": 2.46, "Ni1–Cl27": 2.62, "Al28–Cl29": 2.32, "Al28–Cl30": 2.31, "Al28–Cl31": 2.14}, "bader_charge_e": "not given, as its basins were doubtful", "work_function_eV": {"clean": 3.88, "with_it": 3.57}, "d_band_centre_of_the_bonded_atoms_when_clean_eV": -2.23, "largest_move_of_a_slab_atom_Å": 0.49, "wavenumbers_cm-1": "48 55 61 64 70 82 85 96 112 114 127 129 132 143 145 150 156 159 169 173 192 207 209 218 227 237 246 259 283 289 303 312 318 319 331 347 435 439 471 482 490 521 786 805 849 963 966 995 1003 1046 1052 1073 1087 1118 1131 1168 1173 1218 1219 1261 1299 1329 1374 1383 1390 1407 1413 1417 1422 1424 1428 1433 1440 1445 1447 1452 1461 2870 2893 2895 2903 2903 2907 2926 2976 2983 2987 2999 3001 3022 3032 3036 3073"}}, "notes": ["Whatever has over nine atoms other than H is in a wider cell than the rest. Each energy is taken against its own cell's clean slab."], "run_times": ["a search for a fragment's poses with the learned potential PET-MAD (171 atoms): 2,058 s on 16 vCPUs (Intel Xeon).", "a search for a step's saddles with the learned potential PET-MAD (175 atoms): 4,373 s on 16 vCPUs (AMD EPYC).", "rev-vdW-DF2 search for a saddle and its ends in our DFT code, with the learned potential PET-MAD choosing the steps (175 atoms): 4,906 s on 16 vCPUs (Intel Xeon).", "rev-vdW-DF2 relaxation of a slab in our DFT code (144 atoms): 128 s on 16 vCPUs (Intel Xeon).", "rev-vdW-DF2 single point on a slab in our DFT code, with a search for lower electronic states, 2 runs (144 atoms): 99 to 707 s each on 16 vCPUs (AMD EPYC, Intel Xeon).", "r²SCAN+rVV10 single point on a slab in our DFT code, with a search for lower electronic states, 2 runs (144 to 175 atoms): 380 to 726 s each on 16 vCPUs (Intel Xeon).", "optB88-vdW single point on a slab in our DFT code, with a search for lower electronic states, 2 runs (144 to 175 atoms): 102 to 197 s each on 16 vCPUs (AMD EPYC).", "RPBE single point on a slab in our DFT code, with a search for lower electronic states, 2 runs (144 to 175 atoms): 76 to 119 s each on 16 vCPUs (AMD EPYC).", "a run of our DFT code that needed more memory (175 atoms): 420 s on 16 vCPUs (Intel Xeon).", "rev-vdW-DF2 single point on a slab in our DFT code, with a search for lower electronic states (175 atoms): 404 s on 32 vCPUs (Intel Xeon).", "rev-vdW-DF2 force constants of an adsorbate by finite differences in our DFT code, 6 runs (175 atoms): 1,377 to 2,270 s each on 16 vCPUs (AMD EPYC, Intel Xeon)."]}